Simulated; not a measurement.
{"formula": "Y6C2O", "space_group": "C2/m", "property": "optical response and colour of a metal", "method": {"name": "r²SCAN+rVV10", "program": "dft", "known_error": "In our tests on 21 metals, its reflectance near 633 nm missed the measured one by 4 percentage points in the median, but by 19 to 28 in copper, TiN and AuAl₂, and in an earlier test by 38 in VN."}, "notes": ["The spectrum is that of independent particles, without local fields or spin–orbit coupling. The free electrons' damping isn't calculated, but taken as 0.1 eV. The transitions between bands are smeared by 0.1 eV, and their lifetimes, which would smooth peaks and dips, are left out.", "A reflectance is a flat surface's at normal incidence, and the colour is that of its mirror reflection in daylight. They and ε are means over polarisations. The film is free-standing and has that mean ε, and the sunlight is AM1.5G. The sphere is far smaller than the wavelength, and a value for a range is a mean over photon energy.", "Local fields would change ε most for light polarised perpendicular to its layers.", "The lowest plasmon is taken as the first energy at which ε₁ rises through zero with an ε₂ under 2, or under 5 if that zero is sharp. The strongest peak of energy loss can lie far higher. Over 8 eV ε₁ often grazes zero, so the plasmon can be many eV wide, and another zero could have counted. Its energy hasn't been tested against measurement."], "structure": {"cell": {"a": 15.654, "b": 3.576, "c": 7.243, "beta": 104.73}, "sites": [["Y", "4i", 0.1617, 0, 0.0953], ["Y", "4i", 0.17, 0, 0.5692], ["Y", "4i", 0.4954, 0, 0.7616], ["C", "4i", 0.3372, 0, 0.6737], ["O", "2a", 0, 0, 0]], "relaxed_in": "r²SCAN+rVV10", "starting_structure": "a calculated one from the Alexandria database"}, "values": {"unscreened_plasma_energy_of_free_electrons_eV": 2.54, "least_unscreened_plasma_energy_over_polarisations_eV": 1.4, "polarisation_of_plasmon_and_onset": "in the direction in which the crystal conducts best", "lowest_plasmon_eV": 12.83, "interband_onset_eV": null, "reflectance_percent": {"450 nm": 29, "550 nm": 32, "633 nm": 36, "650 nm": 38}, "permittivity_at_633_nm": {"ε1": 0.81, "ε2": 7.9}, "interband_ε2": {"0.5 eV": 30, "0.75 eV": 14, "1 eV": 20, "1.25 eV": 17, "1.5 eV": 12, "2 eV": 7.6, "3 eV": 6.8, "5 eV": 4.1}, "colour_CIELAB": {"L*": 64, "a*": 2, "b*": 4, "C*": 5}, "sunlight_absorbed_by_an_opaque_piece_percent": 56, "daylight_through_a_10_nm_film_percent": 50, "width_of_hyperbolic_range_eV": 0.0, "absorption_of_a_small_sphere_in_water_um2_per_um3": {"400 to 700 nm": 23, "700 to 1350 nm": 10}, "mean_interband_ε2_from_800_to_2500_nm": 17}, "ground_state": {"method": "r²SCAN+rVV10", "program": "dft", "energy_above_hull_meV_per_atom": 54, "magnetic_order": "none"}, "notes_on_the_results": {"notes": ["The free electrons' plasma energy is 2.54 eV (3.2 along b, 2.6 at 43° from c and 1.4 at 29° from a). The plasmon is given for light polarised in the direction in which the crystal conducts best. That polarisation's ε₁ first rises through zero at 0.87 eV, but with an ε₂ of 18 that is too damped to count as a plasmon. The lowest zero that is sharp, or has little loss, is the plasmon at 12.83 eV.", "Up to 8 eV, the mean ε₂ of the transitions between bands has local peaks of 21 at 1.1 eV and 6.0 at 6.5 eV. For light polarised in the direction in which the crystal conducts best, the ε₂ of the transitions between bands is already over 1 at 0.3 eV, the lowest energy that is looked at, so no onset is given. A clear window, in which it stays under 1 just above the plasmon, is looked for only where the plasmon lies under 5 eV.", "At 633 nm, by axis, ε is −0.16 + 6.8i at 40° from c, −0.04 + 6.0i along b and 2.6 + 11i at 25° from a. Depending on the polarisation, the reflectance runs from 34 to 41%, a contrast of 7 points.", "The absorption of a small sphere of it in water has no strong, clear peak between 0.5 and 5 eV, but rises to 51 μm² per μm³ by 5 eV. The sphere's plasmon needs ε₁ near −3.5 and a small ε₂.", "From 0.33 eV to 1.98 eV, ε₁ is negative for one polarisation and positive for another, and that is the widest of several such stretches. But to count as hyperbolic it has to be larger in size than ε₂ in both, and no such range is 0.05 eV wide. Within that stretch it comes nearest at 0.65 eV, where ε is −21 + 25i at 49° from a and 8.4 + 9.6i at 34° from c."]}, "run_times": {"this_property": ["r²SCAN+rVV10 single point with independent-particle optics (9 atoms, 288 k-points, 127 bands, k·p interpolation between the k-points): 33 s on 16 vCPUs (AMD EPYC)."]}}